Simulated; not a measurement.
{"material": "amorphous SiO₂/largely crystalline HfO₂ with an oxide layer of 50% Hg and 50% Zr", "family": "dipole layers between amorphous silica and largely crystalline hafnia", "design": {"dopant": "Zr", "codopant": "Hg", "share": 50}, "added_cations_1e14_per_cm2": {"Hg": 3.63, "Zr": 3.63}, "method": "Learned potentials made this structure. NEP89 quenched the two films, and PET-MAD relaxed them, and then, with every mass set to 25 u, melted the middle of the stack at 5000 K, held it at 3200 K for 4.5 ps, cooled it to 1400 K in 9 ps and then to 100 K, and relaxed it. r²SCAN at 500 eV (PAW, Γ point, dipole correction) then relaxed it for up to 12 steps, towards 0.12 eV/Å. Atoms tagged 0 stayed where the potentials put them, and those tagged 2 moved as one body. The undoped stacks' and crystalline oxides' values were calculated beforehand in the DFT code, with the same PAW files. A threshold shift is the vacuum step of a blank, which is the same stack with a layer of HfO₂, less this stack's.", "check_against_measurements": "This method missed its check: for six elements, differences between mean shifts were 0.32 V off, where 0.25 was allowed and predicting no change gives 0.44. That supports a large change's direction, and not its size. The other quantities are unchecked. No measured shift was compared for Hg. No measured shift was compared for Zr.", "limits": "There is no silicon channel, gate metal or fixed charge, and the layer was put at the interface by hand. The potentials have no explicit long-range electrostatics. PET-MAD's energies favour large dipoles more than r²SCAN's do, so it probably exaggerates differences between layers. The slab's free faces can set its gap. The melt's height is fixed by an assumed volume for each oxide, which the added thickness mostly repeats.", "note": "This is one small glass. Its step scatters from glass to glass by 0.6 to 1.2 V, depending on the layer, so only the mean of many is a prediction. A state's shares are as the DFT code divides it among the atoms, and another division would give other shares.", "zero_of_the_shifts": "The blank only adds HfO₂ to HfO₂, which should shift nothing, yet its vacuum step lies 0.26 ± 0.05 V from that of the stack with no layer, for an unknown cause. So the zero of these shifts is unsure by about that much, and those from the blank were mostly more negative than the measured ones.", "r2SCAN": {"vacuum_step_hafnia_less_silica_eV": -0.794, "slab_gap_eV": 1.02, "highest_filled_state_shares": {"Si": 0.0, "O": 0.84, "Hf": 0.02, "Hg": 0.13, "Zr": 0.01}, "lowest_empty_state_shares": {"Si": 0.01, "O": 0.48, "Hf": 0.02, "Hg": 0.47, "Zr": 0.02}, "threshold_shift_V": -1.18, "largest_force_left_eV_per_angstrom": 0.476, "dopants": {"Hg": {"effective_coordination_number": 2.9, "oxygen_bond_angstrom": 2.141, "share_of_its_oxygens_on_Si": 0.58, "share_of_its_oxygens_on_Hf": 0.33}, "Zr": {"effective_coordination_number": 5.52, "oxygen_bond_angstrom": 2.099, "share_of_its_oxygens_on_Si": 0.41, "share_of_its_oxygens_on_Hf": 0.59}}, "Si_O_Si_bridges": 42, "oxygens_on_one_Si": 13, "O_O_bonds": 0}, "structure_from_the_learned_potentials": {"cell_angstrom": [10.5, 10.5, 29.0], "elements": "Si Si O O O Si O Si Si O O Si O O Si O O O O O O Si O O Si Si Si Si O O O Si O O O O Si O Si O O O O O Si O O O Si O O Si O Si O O Si O O O Si O Si O O O O O Si O Si O O O O Hf O Hf O Hf O O Hf O Hf Hf O O Hf O O O Hf O Hf O Hf O O O Hf O Hf O Hf Hf O Hf O O O O O O O O O O O O Hf O O O O Hf Hf O O Hf O O O Hf Hf Hf O Hf O O Hf O O O O O O O O Hg O O Zr Zr Hg Hg Hg O Zr O O O O Zr", "tags": "01101100010001111011011010111101100111011111110010010011101000001100010021211111222212222112121221111122111221211121212122121212122221222111221111111111111111111111", "positions_angstrom": [[5.265, 9.789, 6.204], [7.478, 5.824, 9.244], [1.012, 7.063, 13.836], [4.364, 3.748, 6.609], [8.573, 5.368, 10.356], [0.815, 7.323, 12.235], [2.082, 4.79, 7.26], [4.171, 7.804, 8.218], [0.012, 1.104, 6.931], [2.924, 10.34, 12.582], [4.382, 6.175, 7.937], [0.307, 8.926, 5.94], [2.952, 1.602, 7.414], [0.499, 1.754, 18.146], [9.076, 9.02, 11.132], [10.049, 2.611, 16.017], [6.652, 6.454, 12.545], [5.263, 8.869, 7.582], [10.332, 3.701, 11.381], [4.33, 2.679, 15.141], [6.665, 4.502, 8.73], [3.619, 7.756, 11.233], [1.786, 2.935, 9.135], [0.81, 10.486, 6.043], [1.126, 3.24, 12.279], [8.231, 9.89, 6.176], [2.144, 7.293, 15.077], [6.401, 7.617, 11.487], [4.988, 4.41, 12.853], [1.445, 1.761, 11.786], [0.596, 0.721, 8.429], [6.503, 5.31, 13.684], [0.758, 3.25, 13.858], [3.448, 6.298, 5.568], [4.139, 8.991, 5.278], [7.528, 8.781, 11.561], [2.905, 1.074, 11.565], [6.651, 2.813, 10.851], [2.056, 1.378, 8.747], [3.085, 8.568, 14.707], [9.362, 8.257, 9.734], [10.009, 8.302, 12.244], [6.498, 6.92, 9.987], [7.197, 3.815, 13.372], [10.13, 4.947, 10.353], [2.381, 4.211, 12.034], [1.498, 8.148, 5.149], [10.365, 4.466, 8.736], [1.07, 2.505, 15.319], [6.758, 9.815, 5.518], [2.825, 8.132, 7.359], [5.79, 3.451, 9.642], [8.307, 6.558, 8.029], [2.994, 7.885, 5.752], [3.779, 8.166, 9.692], [2.86, 0.664, 9.955], [3.9, 4.619, 11.677], [8.932, 0.849, 6.568], [9.434, 0.079, 11.054], [9.318, 9.075, 5.25], [3.603, 5.219, 6.829], [0.397, 2.699, 6.821], [4.455, 2.186, 7.216], [5.073, 0.924, 6.379], [4.472, 4.145, 10.235], [0.478, 6.141, 11.117], [5.297, 2.321, 8.615], [10.45, 8.149, 7.358], [1.056, 3.74, 7.929], [2.117, 8.101, 11.684], [9.045, 8.014, 8.187], [8.076, 9.159, 7.61], [2.109, 5.592, 23.792], [7.475, 9.703, 18.18], [9.104, 5.592, 23.788], [8.936, 8.35, 18.45], [3.776, 6.198, 11.458], [3.763, 5.749, 19.638], [0.385, 4.371, 18.227], [7.399, 0.605, 19.659], [9.098, 2.782, 23.848], [2.103, 0.341, 23.798], [0.356, 1.633, 23.426], [0.359, 0.38, 21.842], [2.089, 3.084, 18.427], [9.111, 9.471, 22.328], [9.109, 0.343, 23.799], [0.355, 3.106, 22.039], [3.856, 6.882, 23.424], [5.85, 7.684, 16.418], [9.278, 6.849, 19.736], [5.606, 8.031, 23.851], [7.469, 5.567, 19.689], [5.602, 0.341, 23.784], [2.17, 8.42, 18.361], [7.364, 0.374, 21.842], [2.107, 4.219, 22.32], [9.118, 4.305, 20.232], [2.142, 4.382, 20.213], [2.157, 1.677, 19.974], [5.736, 2.09, 17.128], [5.583, 9.716, 20.113], [9.102, 4.217, 22.322], [7.342, 5.628, 21.842], [0.331, 5.576, 19.771], [3.898, 0.66, 19.625], [3.293, 4.81, 17.969], [5.599, 4.221, 22.324], [2.109, 2.784, 23.849], [1.828, 6.879, 19.607], [2.106, 8.034, 23.85], [6.889, 7.179, 18.729], [2.069, 9.638, 20.191], [5.475, 0.084, 16.719], [7.361, 8.352, 22.039], [9.171, 1.67, 19.884], [5.602, 5.589, 23.802], [9.087, 9.672, 20.24], [3.844, 0.372, 21.837], [7.632, 1.886, 17.882], [5.607, 9.463, 22.321], [5.599, 2.782, 23.849], [4.112, 7.448, 18.7], [3.858, 8.348, 22.031], [5.688, 1.665, 19.425], [3.851, 1.632, 23.418], [3.893, 4.482, 16.009], [3.854, 3.096, 22.023], [5.579, 4.855, 20.127], [7.356, 6.881, 23.426], [0.359, 8.352, 22.029], [0.361, 5.629, 21.837], [7.349, 3.102, 22.029], [0.394, 0.417, 19.706], [0.359, 6.885, 23.42], [2.108, 9.47, 22.322], [3.861, 5.625, 21.84], [5.534, 8.858, 17.957], [5.248, 0.411, 13.822], [3.59, 9.829, 18.112], [7.352, 1.635, 23.42], [9.112, 8.032, 23.851], [3.765, 2.056, 17.957], [2.916, 5.9, 15.085], [4.094, 2.075, 12.0], [8.752, 7.274, 16.812], [1.617, 7.646, 16.577], [1.769, 1.074, 15.055], [8.036, 4.73, 17.945], [8.57, 8.158, 14.724], [0.261, 9.336, 18.3], [5.524, 5.445, 14.981], [6.937, 6.026, 16.552], [9.288, 2.981, 18.274], [8.687, 3.39, 14.726], [7.28, 10.362, 15.109], [8.077, 1.466, 10.846], [6.815, 2.012, 15.271], [5.513, 2.39, 13.567], [7.853, 5.859, 14.671], [5.004, 8.373, 11.837], [2.032, 3.396, 16.263], [5.675, 4.197, 17.064], [3.419, 10.474, 14.484]]}, "structure_after_r2SCAN": {"cell_angstrom": [10.5, 10.5, 29.0], "elements": "Si Si O O O Si O Si Si O O Si O O Si O O O O O O Si O O Si Si Si Si O O O Si O O O O Si O Si O O O O O Si O O O Si O O Si O Si O O Si O O O Si O Si O O O O O Si O Si O O O O Hf O Hf O Hf O O Hf O Hf Hf O O Hf O O O Hf O Hf O Hf O O O Hf O Hf O Hf Hf O Hf O O O O O O O O O O O O Hf O O O O Hf Hf O O Hf O O O Hf Hf Hf O Hf O O Hf O O O O O O O O Hg O O Zr Zr Hg Hg Hg O Zr O O O O Zr", "tags": "01101100010001111011011010111101100111011111110010010011101000001100010021211111222212222112121221111122111221211121212122121212122221222111221111111111111111111111", "positions_angstrom": [[5.265, 9.789, 6.204], [7.486, 5.812, 9.232], [1.088, 6.843, 13.69], [4.364, 3.748, 6.609], [8.566, 5.335, 10.355], [0.875, 7.186, 12.113], [2.082, 4.79, 7.26], [4.171, 7.804, 8.218], [0.012, 1.104, 6.931], [2.894, 10.201, 12.552], [4.382, 6.175, 7.937], [0.307, 8.926, 5.94], [2.952, 1.602, 7.414], [0.573, 1.478, 17.888], [9.032, 8.913, 11.197], [10.064, 2.314, 15.842], [6.597, 6.184, 12.4], [5.263, 8.869, 7.582], [10.322, 3.608, 11.33], [4.358, 2.267, 14.895], [6.665, 4.502, 8.73], [3.614, 7.687, 11.239], [1.792, 2.934, 9.139], [0.81, 10.486, 6.043], [1.126, 3.064, 12.167], [8.231, 9.89, 6.176], [2.266, 7.0, 14.921], [6.384, 7.469, 11.492], [4.944, 4.217, 12.863], [1.45, 1.608, 11.627], [0.596, 0.721, 8.429], [6.47, 5.066, 13.569], [0.759, 2.972, 13.732], [3.448, 6.298, 5.568], [4.139, 8.991, 5.278], [7.536, 8.598, 11.714], [2.906, 0.882, 11.481], [6.683, 2.757, 10.812], [2.056, 1.378, 8.747], [3.192, 8.29, 14.58], [9.336, 8.254, 9.761], [9.991, 8.114, 12.3], [6.51, 6.926, 9.944], [7.128, 3.535, 13.335], [10.108, 4.869, 10.324], [2.386, 4.036, 11.977], [1.498, 8.148, 5.149], [10.365, 4.466, 8.736], [1.086, 2.192, 15.157], [6.758, 9.815, 5.518], [2.825, 8.132, 7.359], [5.806, 3.439, 9.631], [8.307, 6.558, 8.029], [2.994, 7.885, 5.752], [3.822, 8.106, 9.712], [2.868, 0.541, 9.864], [3.881, 4.552, 11.687], [8.932, 0.849, 6.568], [9.376, -0.031, 11.259], [9.318, 9.075, 5.25], [3.603, 5.219, 6.829], [0.397, 2.699, 6.821], [4.455, 2.186, 7.216], [5.073, 0.924, 6.379], [4.52, 4.166, 10.252], [0.51, 6.055, 11.01], [5.297, 2.321, 8.615], [10.45, 8.149, 7.358], [1.056, 3.74, 7.929], [2.074, 8.079, 11.555], [9.045, 8.014, 8.187], [8.076, 9.159, 7.61], [2.176, 5.253, 23.49], [7.498, 9.485, 17.87], [9.172, 5.253, 23.487], [8.989, 8.158, 18.187], [3.656, 6.133, 11.569], [3.838, 5.449, 19.338], [0.462, 4.1, 17.952], [7.48, 0.343, 19.396], [9.165, 2.443, 23.546], [2.171, 0.002, 23.496], [0.423, 1.294, 23.124], [0.427, 0.041, 21.541], [2.171, 2.786, 18.181], [9.178, 9.132, 22.027], [9.177, 0.004, 23.498], [0.422, 2.767, 21.738], [3.924, 6.542, 23.123], [6.227, 7.754, 15.967], [9.352, 6.571, 19.35], [5.673, 7.692, 23.55], [7.555, 5.298, 19.38], [5.669, 0.002, 23.483], [2.198, 8.116, 18.119], [7.432, 0.035, 21.54], [2.175, 3.88, 22.019], [9.167, 4.023, 19.897], [2.226, 4.085, 19.903], [2.204, 1.378, 19.731], [5.808, 1.74, 16.85], [5.635, 9.348, 19.762], [9.169, 3.878, 22.021], [7.41, 5.289, 21.54], [0.412, 5.301, 19.487], [3.939, 0.37, 19.384], [3.423, 4.48, 17.678], [5.667, 3.882, 22.023], [2.176, 2.445, 23.547], [1.952, 6.575, 19.363], [2.174, 7.695, 23.548], [6.969, 6.895, 18.294], [2.103, 9.32, 19.91], [5.242, -0.217, 16.377], [7.428, 8.013, 21.738], [9.252, 1.383, 19.618], [5.669, 5.25, 23.501], [9.126, 9.361, 19.915], [3.912, 0.033, 21.535], [7.685, 1.651, 17.64], [5.675, 9.124, 22.019], [5.666, 2.443, 23.547], [4.212, 7.09, 18.237], [3.925, 8.009, 21.73], [5.746, 1.326, 19.177], [3.919, 1.293, 23.116], [3.953, 4.137, 15.738], [3.921, 2.757, 21.722], [5.67, 4.61, 19.769], [7.423, 6.542, 23.124], [0.427, 8.013, 21.728], [0.428, 5.29, 21.536], [7.416, 2.763, 21.728], [0.468, 0.139, 19.43], [0.427, 6.546, 23.118], [2.176, 9.131, 22.021], [3.928, 5.286, 21.539], [5.536, 8.613, 17.722], [5.287, 0.051, 13.535], [3.601, 9.512, 17.905], [7.419, 1.296, 23.119], [9.179, 7.693, 23.55], [3.834, 1.756, 17.733], [2.956, 5.572, 14.835], [4.143, 1.852, 11.828], [8.881, 7.209, 16.382], [1.624, 7.301, 16.367], [1.768, 0.749, 14.949], [8.107, 4.527, 17.588], [9.32, 7.63, 14.422], [0.318, 9.067, 18.004], [5.541, 5.392, 14.886], [7.038, 5.83, 16.282], [9.366, 2.709, 18.018], [8.678, 3.045, 14.572], [6.951, 9.651, 14.95], [8.122, 1.427, 10.875], [6.931, 1.415, 14.956], [5.555, 2.037, 13.331], [7.905, 5.584, 14.463], [5.009, 8.233, 11.872], [2.09, 3.099, 16.036], [5.778, 3.759, 16.659], [3.513, 10.238, 14.458]]}, "run_times": ["melt and quench of 2 cells with the learned potential PET-MAD, 64 runs (164 atoms): 2,432 to 6,068 s each on 4 vCPUs (AMD EPYC, Intel Xeon).", "r²SCAN relaxation, 117 runs (164 atoms): 139 to 2,108 s each on 16 vCPUs (AMD EPYC, Intel Xeon).", "HSE06 single point, 2 runs (164 atoms): 415 to 482 s each on 16 vCPUs (AMD EPYC)."]}